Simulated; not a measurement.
{"material": "amorphous Ti₇₆Zn₁₇Ta₇ oxide", "nominal_atomic_percent": {"O": 65.1, "Ta": 2.44, "Ti": 26.53, "Zn": 5.93}, "how_its_cells_were_made": "The learned potential PET-MAD-S 1.6 cooled 6 melts of about 98 atoms (starting temperature 2700 to 3200 K) at 60 to 71 K/ps, with its pressure corrected to DFT's, to 45% of their starting temperature, and then to 300 K in a few ps. VASP, in r²SCAN+rVV10 without spin, then relaxed each glass's atoms and volume at 0 K. Springs kept the hot anions from pairing. So fast a quench leaves more disorder than a real glass has, and the composition may really crystallise or unmix.", "cell": "Number 3 of 6. One cell's values scatter about the glass's.", "atoms_in_the_cell": {"O": 63, "Ta": 2, "Ti": 26, "Zn": 6}, "structure": {"method": "A learned potential's quench, last relaxed in r²SCAN+rVV10 by our DFT code.", "cubic_cell_side_angstrom": 10.437, "positions_angstrom": {"O": [[4.62, 7.81, 4.11], [2.26, 2.36, 2.53], [2.12, 0.64, 4.97], [1.85, 3.36, 5.7], [4.72, 5.56, 8.17], [8.98, 7.39, 3.38], [8.1, 9.25, 5.26], [3.23, 9.78, 2.66], [7.46, 5.05, 7.37], [3.68, 3.54, 0.71], [4.76, 7.99, 9.37], [6.4, 8.97, 0.89], [0.67, 4.08, 3.28], [1.95, 8.51, 0.4], [0.75, 5.78, 1.37], [9.43, 2.4, 1.71], [2.98, 6.05, 10.02], [3.46, 2.9, 8.56], [0.67, 0.63, 0.1], [5.4, 0.49, 1.95], [4.82, 5.21, 5.48], [10.21, 6.61, 9.36], [8.92, 10.18, 2.95], [6.91, 2.37, 0.82], [1.74, 7.67, 2.94], [2.53, 8.56, 5.48], [4.73, 2.68, 3.66], [6.0, 5.37, 2.95], [7.53, 1.55, 4.34], [1.24, 1.16, 8.03], [6.57, 9.31, 7.06], [5.9, 0.66, 9.27], [0.88, 10.41, 2.51], [3.21, 0.9, 0.16], [1.22, 3.29, 10.33], [7.43, 7.27, 9.18], [9.18, 7.29, 6.96], [8.66, 2.07, 9.09], [8.35, 10.37, 0.62], [5.59, 2.2, 6.38], [7.6, 6.82, 1.38], [0.09, 9.26, 4.89], [5.76, 5.37, 0.16], [2.91, 5.35, 2.3], [4.4, 7.61, 1.53], [9.66, 9.57, 8.63], [8.2, 4.35, 4.4], [8.87, 4.91, 2.12], [8.61, 4.84, 9.86], [0.18, 6.22, 5.02], [9.25, 0.92, 6.57], [7.03, 6.85, 5.26], [4.86, 7.54, 6.65], [10.32, 4.69, 7.29], [5.31, 10.21, 4.63], [6.72, 8.61, 3.3], [5.92, 3.28, 8.98], [10.16, 1.91, 4.24], [9.68, 8.11, 0.93], [3.91, 0.37, 7.6], [2.46, 6.12, 7.05], [2.25, 8.49, 8.2], [2.5, 5.64, 4.6]], "Ta": [[8.15, 8.73, 1.92], [9.43, 6.18, 0.66]], "Ti": [[6.57, 0.59, 0.5], [1.95, 3.89, 1.48], [3.36, 7.05, 8.49], [5.73, 1.56, 4.69], [7.55, 5.82, 3.43], [1.54, 2.26, 4.32], [6.2, 8.62, 5.35], [4.56, 4.45, 9.66], [2.76, 6.98, 1.25], [3.59, 7.02, 5.34], [2.11, 1.96, 9.49], [5.06, 9.08, 2.58], [1.3, 5.06, 6.18], [4.9, 1.83, 7.99], [9.85, 0.73, 1.5], [1.8, 9.46, 4.02], [6.16, 7.17, 10.4], [2.12, 10.17, 1.12], [8.91, 0.47, 4.82], [9.37, 7.85, 5.16], [9.31, 3.48, 3.28], [5.95, 5.84, 6.66], [1.12, 6.02, 3.41], [7.58, 3.27, 9.83], [9.84, 0.88, 8.24], [9.04, 5.72, 8.01]], "Zn": [[4.2, 2.01, 1.88], [5.13, 9.48, 8.29], [4.4, 4.62, 3.63], [2.29, 10.06, 6.91], [0.61, 8.37, 9.29], [8.12, 8.67, 7.95]]}}, "density": {"method": "The volume that VASP's r²SCAN+rVV10 gave after the learned potential's quench.", "known_error": "It was 4% from the measured density (root mean square) in 45 oxide glasses and dense films.", "g_per_cm3": 4.39}, "thermal_conductivity": {"method": "Calculated by the harmonic theory of Allen and Feldman, in r²SCAN+rVV10 without spin, by our plane-wave PAW DFT code. That relaxed the cell's atoms again at its volume, to 0.003 eV/Å, and found its force constants by perturbation theory, at 500 eV and Γ. They were interpolated to 4×4×4 wavevectors, with the long-ranged forces of the Born charges. A mode's diffusivity sums its couplings to the others by the heat flux, and we gave that sum's delta function a Gaussian's standard deviation of 1.2 meV, which is four spacings of the lower half of the modes. The modes have Bose–Einstein statistics, and the structure is frozen at every temperature. Anharmonicity, the long free paths of sound waves, any electrons' heat and a film's interfaces are left out.", "known_error": "It usually reads low, and it failed its check on films. For about 55 bulk oxide glasses at room temperature, it gave a median 0.8 of the measured value, and 0.65 to 1.1 for eight in ten. About a quarter of those were measured as diffusivities, which we multiplied by our own heat capacities. For 19 oxide and nitride films the median was 0.8 too, but that range was 0.5 to 1.6, and it predicted the changes between one laboratory's films no better than assuming none. In–Zn and In–Ga–Zn oxides read 0.45 to 0.75, and no oxide of Hf or Zr could be checked. Other temperatures are nearly unchecked, and the cold values can be much lower still, as Si₃N₄'s was at 100 K.", "at_300_k_w_per_m_k": 0.99, "along_x_y_and_z_at_300_k_w_per_m_k": [0.995, 0.959, 1.02], "by_temperature_w_per_m_k": {"100 K": 0.469, "150 K": 0.667, "200 K": 0.81, "250 K": 0.914, "300 K": 0.99, "400 K": 1.09, "500 K": 1.14, "600 K": 1.17}}, "dielectric_response": {"method": "Perturbation theory in r²SCAN+rVV10 by our DFT code, on a shifted 2×2×2 mesh, with the ions' part from the harmonic modes at Γ. One soft mode can dominate that part in a cell.", "known_error": "These weren't themselves checked against measurements. In 356 oxide cells both constants were a median 2% above those of a method in VASP, whose static constant erred by about 25% against measured oxides. That one was 1.6 to 1.8 times too high for five of nine films with much La or Zr, and only 0.4 to 0.6 of the four highest measured constants, those of Nb₂O₅, SrTa₂O₆, LaLuO₃ and a bismuth borate.", "electronic_dielectric_constant": 5.08, "static_dielectric_constant": 23.8, "mean_born_charges_e": {"O": -2.52, "Ta": 6.16, "Ti": 5.07, "Zn": 2.4}}, "run_times": ["r²SCAN+rVV10 relaxation, perturbation theory with a field and Allen–Feldman sums in our DFT code (97 atoms): 540 s on 16 vCPUs (AMD EPYC)."]}